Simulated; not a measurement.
{"formula": "EuAl3AmO7", "space_group": "Cmm2", "property": "plasma frequency and Fermi velocity", "method": {"name": "r²SCAN", "program": "The DFT code and BoltzTraP2 26.3.1", "known_error": "In our tests on 28 metals, its plasma frequencies missed the measured ones by 13% in the median and were mostly too high, most of all in the magnets Fe and FeSn, at 1.7 and 2.6 times the measured."}, "notes": ["BoltzTraP2 interpolated the bands from 283 irreducible k-points. The sums over the Fermi surface are at 300 K, without spin–orbit coupling. The plasma frequency is Drude's, unscreened. All electrons are taken to have one mean free path λ, which isn't calculated. Correlations that make electrons heavier are left out.", "In reality an actinide's 5f bands are much changed by spin–orbit coupling and by correlation, which are left out, so these figures are only a rough guide wherever those bands reach the Fermi level.", "r²SCAN puts europium's filled 4f states too high, so the real crystal may be a semiconductor, with no Fermi surface.", "These are the figures of the magnetic order that is given, and can change much with that order.", "The remaining notes are on the crystal's structure and ground state.", "Nearly all the compounds of Am from which the hull is built are copies of like elements' compounds, so a missing competing phase is likelier than usual.", "r²SCAN can make the volume of a compound of divalent Eu 5% too small.", "A partly filled 5f shell has several states in r²SCAN, and a calculation can end in one that is up to 0.1 eV per atom above the lowest, with another gap and another ranking of the magnetic orders. In our tests against measurement, r²SCAN bound trivalent americium too weakly, by about 0.8 eV for each Am atom, and tetravalent by 0.4. So it can make americium divalent where it really isn't.", "The ground state's moments on americium are the spins alone, without the orbital moments that spin–orbit coupling brings. In trivalent americium, the usual kind, the orbital moment cancels the spin, so americium may really have no moment.", "r²SCAN can give a metal moments that are too large, or that the real one lacks, and can choose the wrong order."], "caution": "Some of these results are doubtful; see the notes after them.", "structure": {"cell": {"a": 11.071, "b": 11.075, "c": 5.185}, "sites": [["Eu", "4e", 0, 0.1613, 0], ["Al", "4c", 0.25, 0.25, 0.4881], ["Al", "4d", 0.1436, 0, 0.5271], ["Al", "4e", 0, 0.3564, 0.4507], ["Am", "4d", 0.3381, 0, 0.9774], ["O", "2a", 0, 0, 0.6634], ["O", "2b", 0, 0.5, 0.3127], ["O", "4d", 0.1428, 0, 0.1926], ["O", "4e", 0, 0.3611, 0.7856], ["O", "8f", 0.1245, 0.2877, 0.2976], ["O", "8f", 0.2136, 0.1243, 0.6804]], "relaxed_in": "r²SCAN", "starting_structure": "a guess, made by putting other elements into another crystal's structure, with its cell estimated from like compounds, by learned potentials and a fit to DFT's volumes"}, "values": {"plasma_frequency_eV": 0.23, "rms_fermi_velocity_1e5_m_per_s": 0.16, "resistivity_times_mean_free_path_1e-16_ohm_m2": 165, "lowest_plasma_frequency_eV": 0.09, "highest_plasma_frequency_eV": 0.33, "resistivity_times_mean_free_path_along_best_axis_1e-16_ohm_m2": 88.3, "resistivity_times_mean_free_path_along_worst_axis_1e-16_ohm_m2": 825, "spin_polarisation_of_current_percent": 100}, "ground_state": {"method": "r²SCAN", "program": "dft", "energy_above_hull_meV_per_atom": 0, "magnetic_order": "ferromagnetic", "kind_of_order_is_decided_in_this_method": false}, "notes_on_the_results": {"notes": ["The plasma frequency is 0.33 eV along b, 0.21 along a and 0.09 along c, with a root mean square of 0.23.", "The resistivity times λ is 88.3 × 10⁻¹⁶ Ω m² along b, 176 along a and 825 along c, with a harmonic mean of 165.", "The mean plasma frequency is 0.23 eV for the majority spin and 0.00 eV for the minority spin, which add in squares. In these sums the two spins have 1.04 and 0.00 states per eV and atom. With one relaxation time, the current's spin polarisation is 100%, in favour of the majority spin.", "A plasma frequency under 0.2 eV may be mostly the k-mesh's noise.", "The remaining notes are on the crystal's structure and ground state.", "The magnetic order is undecided, since the lowest states are too close to rank with confidence.", "The ground state's Fermi level lies less than 0.1 eV below a gap of about 1.2 eV, with 2 holes between them for every 24 atoms. r²SCAN puts europium's filled 4f states too high, which often closes a gap, and then makes its magnetic order unreliable. In that functional the crystal's electrons nearly fill whole bands, so the real one may well be a semiconductor. r²SCAN puts the filled 5f levels of americium too high and the empty ones too low, which can close a gap, and then makes its magnetic order unreliable. Such salts are usually insulators, so the real crystal may well have a gap."]}, "run_times": {"this_property": ["r²SCAN single point with band energies, 5 runs (24 atoms, 384 k-points, spin-polarised): from 3.1 min (bands at 120 k-points) to 10 min (bands at 320 k-points) on 16 vCPUs, summing to 27 min.", "BoltzTraP2, band interpolation and Boltzmann transport, 3 runs (24 atoms, 11 bands): from 4 s (47 irreducible k-points) to 4 s (283 irreducible k-points) on 4 vCPUs (AMD EPYC), summing to 12 s.", "Together these used 7.1 vCPU-hours."]}}